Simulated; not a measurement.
{"material": "amorphous SiO₂/largely crystalline HfO₂ with an oxide layer of 75% Zr and 25% Ca", "family": "dipole layers between amorphous silica and largely crystalline hafnia", "design": {"dopant": "Zr", "codopant": "Ca", "share": 25}, "added_cations_1e14_per_cm2": {"Ca": 1.81, "Zr": 5.44}, "method": "Learned potentials made this structure. NEP89 quenched the two films, and PET-MAD relaxed them, and then, with every mass set to 25 u, melted the middle of the stack at 5000 K, held it at 3200 K for 4.5 ps, cooled it to 1400 K in 9 ps and then to 100 K, and relaxed it. r²SCAN at 500 eV (PAW, Γ point, dipole correction) then relaxed it for up to 12 steps, towards 0.12 eV/Å. Atoms tagged 0 stayed where the potentials put them, and those tagged 2 moved as one body. The undoped stacks' and crystalline oxides' values were calculated beforehand in the DFT code, with the same PAW files. A threshold shift is the vacuum step of a blank, which is the same stack with a layer of HfO₂, less this stack's.", "check_against_measurements": "This method missed its check: for six elements, differences between mean shifts were 0.32 V off, where 0.25 was allowed and predicting no change gives 0.44. That supports a large change's direction, and not its size. The other quantities are unchecked. No measured shift was compared for Ca. No measured shift was compared for Zr.", "limits": "There is no silicon channel, gate metal or fixed charge, and the layer was put at the interface by hand. The potentials have no explicit long-range electrostatics. PET-MAD's energies favour large dipoles more than r²SCAN's do, so it probably exaggerates differences between layers. The slab's free faces can set its gap. The melt's height is fixed by an assumed volume for each oxide, which the added thickness mostly repeats.", "note": "This is one small glass. Its step scatters from glass to glass by 0.6 to 1.2 V, depending on the layer, so only the mean of many is a prediction. A state's shares are as the DFT code divides it among the atoms, and another division would give other shares.", "zero_of_the_shifts": "The blank only adds HfO₂ to HfO₂, which should shift nothing, yet its vacuum step lies 0.26 ± 0.05 V from that of the stack with no layer, for an unknown cause. So the zero of these shifts is unsure by about that much, and those from the blank were mostly more negative than the measured ones.", "threshold_shift_of_all_cells_V": {"mean": -0.308, "standard_error": 0.065, "cells": 126, "mean_from_the_stack_with_no_layer": -0.053}, "r2SCAN": {"vacuum_step_hafnia_less_silica_eV": -1.577, "slab_gap_eV": 4.178, "highest_filled_state_shares": {"Si": 0.01, "O": 0.94, "Hf": 0.03, "Zr": 0.02, "Ca": 0.0}, "lowest_empty_state_shares": {"Si": 0.0, "O": 0.4, "Hf": 0.6, "Zr": 0.0, "Ca": 0.0}, "threshold_shift_V": -0.445, "largest_force_left_eV_per_angstrom": 0.083, "dopants": {"Ca": {"effective_coordination_number": 4.69, "oxygen_bond_angstrom": 2.323, "share_of_its_oxygens_on_Si": 0.7, "share_of_its_oxygens_on_Hf": 0.4}, "Zr": {"effective_coordination_number": 4.63, "oxygen_bond_angstrom": 2.042, "share_of_its_oxygens_on_Si": 0.43, "share_of_its_oxygens_on_Hf": 0.39}}, "Si_O_Si_bridges": 41, "oxygens_on_one_Si": 14, "O_O_bonds": 0}, "structure_from_the_learned_potentials": {"cell_angstrom": [10.5, 10.5, 29.0], "elements": "Si O Si O Si O Si Si O O O Si O Si O O O Si O O O O Si O Si O O O O Si O O O O O O Si Si Si Si Si O O O O O Si O O O O O O O O O Si O O O Si Si O O O Si O Si O O Si Si O O Hf Hf O O Hf O Hf O O O O Hf Hf O Hf O Hf O O Hf O O O O O Hf O Hf O O O O Hf O O O O Hf O O Hf O O Hf Hf O O Hf O Hf Hf O Hf O O O Hf O O O Hf O O O O O O Hf Hf O O O O O Zr Zr O O O O O Zr Ca O Ca O O O Zr O Zr Zr", "tags": "0101000011111101111111011001100100101110100001111000001000010100110100101212211221211221122211122111212111112212111122111222121212212212221212221111111111111111111111", "positions_angstrom": [[3.743, 9.258, 7.269], [4.894, 3.969, 10.945], [0.996, 9.025, 6.427], [3.526, 1.739, 10.679], [5.669, 6.847, 7.435], [3.729, 0.395, 7.482], [1.188, 6.043, 6.108], [9.689, 3.949, 5.877], [8.649, 0.99, 12.843], [3.973, 9.808, 11.494], [9.23, 3.433, 12.798], [8.704, 0.933, 9.341], [1.517, 7.729, 10.387], [1.489, 4.39, 10.844], [6.398, 7.084, 8.86], [9.078, 8.781, 12.719], [7.416, 5.817, 16.056], [8.841, 6.567, 16.337], [0.173, 4.657, 9.971], [8.445, 10.042, 10.253], [6.462, 5.009, 12.779], [1.342, 3.099, 11.784], [3.985, 4.706, 6.229], [6.554, 9.054, 12.184], [1.824, 2.392, 13.147], [5.349, 4.508, 5.304], [6.988, 3.467, 7.137], [9.185, 2.027, 10.421], [3.121, 3.092, 13.796], [10.188, 5.199, 8.542], [9.614, 4.097, 7.504], [0.739, 2.382, 14.317], [8.946, 6.193, 8.827], [3.477, 3.138, 6.468], [1.754, 5.642, 11.889], [4.702, 2.614, 8.55], [6.451, 4.179, 11.403], [9.189, 9.11, 14.305], [3.978, 3.084, 9.932], [4.295, 1.884, 7.165], [8.554, 2.287, 11.893], [2.595, 9.152, 6.12], [4.532, 5.652, 7.48], [8.241, 4.316, 5.171], [0.747, 9.041, 8.038], [2.68, 4.06, 9.772], [2.314, 7.194, 11.715], [8.053, 7.483, 10.838], [2.236, 8.271, 12.945], [8.18, 1.117, 6.133], [0.695, 7.567, 5.761], [9.844, 1.242, 8.142], [0.072, 10.287, 5.939], [0.232, 5.026, 5.29], [1.76, 10.329, 10.148], [2.716, 5.594, 5.704], [6.854, 4.629, 5.986], [5.634, 1.477, 6.353], [7.288, 1.22, 8.544], [7.0, 2.675, 11.562], [9.772, 1.103, 6.491], [8.024, 8.98, 11.477], [5.046, 8.304, 6.932], [3.22, 8.6, 8.662], [7.235, 4.996, 10.262], [7.634, 6.452, 9.694], [6.85, 6.189, 6.496], [1.764, 8.923, 9.318], [0.929, 5.877, 7.719], [10.278, 2.436, 5.693], [2.85, 0.392, 11.216], [7.044, 1.832, 7.048], [4.54, 10.104, 18.37], [3.069, 3.103, 21.816], [5.463, 1.446, 18.45], [1.821, 6.595, 23.402], [5.924, 4.85, 23.826], [7.986, 10.066, 14.884], [0.27, 1.28, 18.16], [0.674, 4.846, 23.829], [1.821, 3.097, 23.402], [1.81, 1.409, 19.747], [8.319, 3.097, 21.817], [6.851, 3.317, 18.285], [2.212, 4.839, 16.082], [9.732, 8.345, 22.298], [7.071, 3.098, 23.403], [2.059, 8.323, 15.882], [2.941, 3.112, 19.657], [0.676, 8.346, 23.823], [4.483, 8.349, 22.298], [5.598, 10.099, 22.013], [4.069, 4.861, 20.201], [6.63, 3.977, 16.403], [7.047, 8.613, 19.709], [0.676, 1.348, 23.825], [8.318, 6.6, 21.816], [9.584, 1.365, 20.097], [1.294, 6.628, 17.98], [5.494, 8.031, 18.53], [3.117, 4.851, 23.774], [8.152, 6.73, 19.693], [0.347, 6.594, 22.013], [9.86, 1.364, 16.435], [4.245, 8.218, 20.168], [1.78, 8.321, 19.904], [8.344, 10.11, 19.758], [9.602, 8.293, 20.152], [0.349, 3.098, 22.012], [3.067, 10.097, 21.815], [3.926, 6.914, 11.623], [9.734, 4.846, 22.299], [4.083, 2.837, 17.964], [6.51, 6.299, 18.803], [2.923, 10.124, 19.654], [5.936, 1.321, 16.472], [8.368, 1.351, 23.774], [1.82, 10.096, 23.4], [0.399, 8.42, 18.455], [2.775, 0.908, 15.582], [3.933, 6.805, 17.924], [9.734, 1.348, 22.299], [5.925, 1.348, 23.828], [7.069, 6.598, 23.401], [8.36, 3.046, 19.623], [3.118, 8.348, 23.773], [2.818, 6.46, 19.661], [3.117, 1.349, 23.768], [9.525, 9.992, 18.194], [8.365, 4.849, 23.771], [4.483, 4.849, 22.299], [9.0, 4.928, 20.124], [8.368, 8.348, 23.774], [8.317, 10.099, 21.817], [0.706, 4.629, 17.546], [5.597, 3.098, 22.014], [3.068, 6.598, 21.816], [5.926, 8.35, 23.825], [6.161, 8.64, 16.744], [0.345, 10.097, 22.013], [4.305, 1.425, 20.194], [4.485, 1.348, 22.297], [7.071, 10.098, 23.404], [5.597, 6.6, 22.011], [7.903, 3.187, 15.17], [9.08, 7.188, 17.83], [7.108, 1.168, 19.567], [4.229, 6.878, 14.476], [4.713, 8.448, 12.715], [6.073, 10.101, 15.52], [1.548, 10.062, 18.083], [9.071, 7.654, 15.117], [0.08, 9.904, 14.541], [9.928, 5.383, 16.13], [4.472, 9.658, 14.354], [3.106, 6.681, 16.063], [4.276, 4.969, 13.279], [1.643, 4.68, 19.442], [8.442, 5.129, 13.831], [9.805, 3.247, 18.304], [2.135, 0.8, 12.679], [1.626, 2.78, 17.449], [9.33, 1.811, 14.613], [4.853, 4.024, 15.606], [3.127, 2.85, 15.961], [2.133, 9.806, 14.579]]}, "structure_after_r2SCAN": {"cell_angstrom": [10.5, 10.5, 29.0], "elements": "Si O Si O Si O Si Si O O O Si O Si O O O Si O O O O Si O Si O O O O Si O O O O O O Si Si Si Si Si O O O O O Si O O O O O O O O O Si O O O Si Si O O O Si O Si O O Si Si O O Hf Hf O O Hf O Hf O O O O Hf Hf O Hf O Hf O O Hf O O O O O Hf O Hf O O O O Hf O O O O Hf O O Hf O O Hf Hf O O Hf O Hf Hf O Hf O O O Hf O O O Hf O O O O O O Hf Hf O O O O O Zr Zr O O O O O Zr Ca O Ca O O O Zr O Zr Zr", "tags": "0101000011111101111111011001100100101110100001111000001000010100110100101212211221211221122211122111212111112212111122111222121212212212221212221111111111111111111111", "positions_angstrom": [[3.743, 9.258, 7.269], [4.893, 3.987, 10.923], [0.996, 9.025, 6.427], [3.515, 1.768, 10.653], [5.669, 6.847, 7.435], [3.729, 0.395, 7.482], [1.188, 6.043, 6.108], [9.689, 3.949, 5.877], [8.698, 1.064, 12.778], [3.976, 9.818, 11.415], [9.251, 3.528, 12.672], [8.705, 0.936, 9.32], [1.489, 7.73, 10.362], [1.502, 4.409, 10.807], [6.398, 7.084, 8.86], [9.128, 8.863, 12.641], [7.451, 5.944, 15.889], [8.873, 6.684, 16.188], [0.169, 4.672, 9.97], [8.452, 10.04, 10.207], [6.473, 5.041, 12.727], [1.336, 3.099, 11.709], [3.985, 4.706, 6.229], [6.584, 9.105, 12.189], [1.852, 2.432, 13.073], [5.349, 4.508, 5.304], [6.988, 3.467, 7.137], [9.184, 2.059, 10.363], [3.169, 3.135, 13.666], [10.188, 5.199, 8.542], [9.614, 4.097, 7.504], [0.782, 2.489, 14.254], [8.946, 6.193, 8.827], [3.477, 3.138, 6.468], [1.779, 5.648, 11.862], [4.702, 2.614, 8.55], [6.453, 4.188, 11.37], [9.236, 9.24, 14.212], [3.974, 3.109, 9.912], [4.295, 1.884, 7.165], [8.569, 2.349, 11.825], [2.595, 9.152, 6.12], [4.532, 5.652, 7.48], [8.241, 4.316, 5.171], [0.747, 9.041, 8.038], [2.686, 4.09, 9.729], [2.311, 7.212, 11.677], [8.032, 7.479, 10.851], [2.233, 8.282, 12.902], [8.18, 1.117, 6.133], [0.695, 7.567, 5.761], [9.844, 1.242, 8.142], [0.072, 10.287, 5.939], [0.232, 5.026, 5.29], [1.746, 10.341, 10.125], [2.716, 5.594, 5.704], [6.854, 4.629, 5.986], [5.634, 1.477, 6.353], [7.288, 1.22, 8.544], [6.995, 2.685, 11.538], [9.772, 1.103, 6.491], [8.034, 9.002, 11.439], [5.046, 8.304, 6.932], [3.22, 8.6, 8.662], [7.242, 4.988, 10.225], [7.636, 6.454, 9.687], [6.85, 6.189, 6.496], [1.762, 8.928, 9.309], [0.929, 5.877, 7.719], [10.278, 2.436, 5.693], [2.855, 0.409, 11.167], [7.044, 1.832, 7.048], [4.573, 10.266, 18.205], [3.08, 3.272, 21.638], [5.502, 1.598, 18.271], [1.831, 6.764, 23.224], [5.934, 5.018, 23.648], [8.039, 10.19, 14.805], [0.314, 1.421, 18.046], [0.685, 5.015, 23.651], [1.832, 3.266, 23.224], [1.85, 1.562, 19.613], [8.329, 3.265, 21.638], [6.888, 3.472, 18.108], [2.24, 4.962, 15.916], [9.743, 8.514, 22.12], [7.081, 3.266, 23.225], [2.083, 8.444, 15.8], [2.976, 3.262, 19.479], [0.687, 8.515, 23.645], [4.494, 8.518, 22.12], [5.608, 10.268, 21.835], [4.098, 5.025, 20.023], [6.644, 4.105, 16.228], [7.076, 8.779, 19.505], [0.686, 1.516, 23.647], [8.328, 6.769, 21.638], [9.611, 1.521, 19.93], [1.33, 6.757, 17.816], [5.523, 8.193, 18.345], [3.128, 5.02, 23.596], [8.172, 6.89, 19.515], [0.357, 6.763, 21.835], [9.872, 1.516, 16.348], [4.274, 8.39, 19.986], [1.81, 8.469, 19.732], [8.383, 10.258, 19.581], [9.633, 8.448, 19.98], [0.359, 3.266, 21.834], [3.078, 10.266, 21.637], [3.923, 6.952, 11.542], [9.744, 5.014, 22.121], [4.136, 3.003, 17.793], [6.537, 6.46, 18.619], [2.966, 10.273, 19.48], [5.933, 1.477, 16.282], [8.378, 1.52, 23.596], [1.83, 10.265, 23.222], [0.453, 8.564, 18.278], [2.825, 1.023, 15.48], [3.963, 6.955, 17.758], [9.744, 1.517, 22.12], [5.936, 1.516, 23.65], [7.08, 6.767, 23.223], [8.388, 3.205, 19.442], [3.128, 8.516, 23.595], [2.842, 6.604, 19.487], [3.128, 1.518, 23.59], [9.582, 10.128, 18.037], [8.375, 5.018, 23.593], [4.494, 5.018, 22.121], [9.014, 5.09, 19.947], [8.379, 8.517, 23.596], [8.328, 10.268, 21.639], [0.741, 4.762, 17.386], [5.608, 3.267, 21.836], [3.079, 6.767, 21.638], [5.937, 8.519, 23.647], [6.144, 8.823, 16.55], [0.355, 10.265, 21.834], [4.352, 1.599, 20.014], [4.496, 1.516, 22.119], [7.082, 10.267, 23.225], [5.607, 6.768, 21.833], [7.946, 3.309, 15.037], [9.122, 7.305, 17.676], [7.158, 1.312, 19.351], [4.291, 6.991, 14.35], [4.724, 8.466, 12.647], [6.083, 10.267, 15.306], [1.599, 10.218, 17.926], [9.131, 7.784, 15.003], [0.117, 10.045, 14.456], [9.957, 5.499, 15.968], [4.441, 9.75, 14.222], [3.127, 6.799, 15.916], [4.288, 5.035, 13.193], [1.676, 4.825, 19.276], [8.499, 5.25, 13.686], [9.853, 3.408, 18.161], [2.152, 0.831, 12.631], [1.676, 2.915, 17.324], [9.366, 1.912, 14.529], [4.867, 4.173, 15.433], [3.165, 2.972, 15.831], [2.181, 9.921, 14.498]]}, "run_times": ["melt and quench of 2 cells with the learned potential PET-MAD, 64 runs (166 atoms): 1,982 to 6,646 s each on 4 vCPUs (AMD EPYC, Intel Xeon).", "r²SCAN relaxation, 126 runs (166 atoms): 110 to 870 s each on 16 vCPUs (AMD EPYC, Intel Xeon).", "HSE06 single point, 4 runs (166 atoms): 451 to 991 s each on 16 vCPUs (AMD EPYC, Intel Xeon)."]}